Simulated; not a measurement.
{"formula": "La2Au2Zn", "space_group": "P4/mbm", "property": "Bader charges", "method": {"name": "r²SCAN, with Bader's analysis of the density", "program": "our DFT code", "known_error": "In our tests on over 100 crystals, our DFT code's and VASP's mean charges of an element differed by 0.01 e in the median, and by about 0.3 e at most, in perchlorates, where our DFT code's match a calculation with all the electrons."}, "notes": ["A Bader charge is not an oxidation state: in a salt it's usually smaller, and in an alloy it also counts how the atoms share the space.", "Our own script averages the atoms' charges, and gives any maximum of the density on a bond between two like atoms of a non-metal or metalloid to those atoms.", "Electrons between the atoms, as in an electride, count as an atom's unless the density has a maximum there.", "The values leave out spin–orbit coupling."], "values": {"mean_charges_e": {"La": 1.52, "Au": -1.32, "Zn": -0.41}, "mean_basin_volumes_Å3": {"La": 22.9, "Au": 28.7, "Zn": 26.1}}, "structure": {"cell": {"a": 8.032, "c": 4.009}, "sites": [["La", "4g", 0.1755, 0.6755, 0], ["Au", "4h", 0.3721, 0.8721, 0.5], ["Zn", "2b", 0, 0, 0.5]], "relaxed_in": "r²SCAN", "starting_structure": "a calculated one from the Alexandria database"}, "ground_state": {"method": "r²SCAN", "program": "our DFT code", "energy_above_hull_meV_per_atom": 84, "magnetic_order": "none"}, "run_times": {"this_property": ["Our DFT code, r²SCAN single point with Bader charges (10 atoms, 350 k-points): 46 s on 4 vCPUs (Intel Xeon)."]}}